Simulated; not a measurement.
{"formula": "NiCu5Zn2", "space_group": "Pbam", "property": "optical response and colour of a metal", "method": {"name": "r²SCAN", "program": "dft", "known_error": "In our tests on 21 metals, its reflectance near 633 nm missed the measured one by 4 percentage points in the median, but by 19 to 28 in copper, TiN and AuAl₂, and in an earlier test by 38 in VN."}, "notes": ["The spectrum is that of independent particles, without local fields or spin–orbit coupling. The free electrons' damping isn't calculated, but taken as 0.1 eV. The transitions between bands are smeared by 0.1 eV, and their lifetimes, which would smooth peaks and dips, are left out.", "A reflectance is a flat surface's at normal incidence, and the colour is that of its mirror reflection in daylight. They and ε are means over polarisations. The film is free-standing and has that mean ε, and the sunlight is AM1.5G. The sphere is far smaller than the wavelength, and a value for a range is a mean over photon energy.", "r²SCAN puts the filled d bands of Cu too high, so any transitions from them begin too low, in a true metal by some tenths of an eV.", "The lowest plasmon is taken as the first energy at which ε₁ rises through zero with an ε₂ under 2, or under 5 if that zero is sharp. The strongest peak of energy loss can lie far higher. Over 8 eV ε₁ often grazes zero, so the plasmon can be many eV wide, and another zero could have counted. Its energy hasn't been tested against measurement."], "structure": {"cell": {"a": 5.104, "b": 10.192, "c": 3.601}, "sites": [["Ni", "2a", 0, 0, 0], ["Cu", "2c", 0, 0.5, 0], ["Cu", "4g", 0.0102, 0.2504, 0], ["Cu", "4h", 0.2444, 0.626, 0.5], ["Zn", "4h", 0.2379, 0.8783, 0.5]], "relaxed_in": "r²SCAN", "starting_structure": "a calculated one from the Alexandria database"}, "values": {"unscreened_plasma_energy_of_free_electrons_eV": 5.96, "least_unscreened_plasma_energy_over_polarisations_eV": 5.39, "polarisation_of_plasmon_and_onset": "along c", "lowest_plasmon_eV": 10.76, "interband_onset_eV": null, "reflectance_percent": {"450 nm": 61, "550 nm": 71, "633 nm": 73, "650 nm": 73}, "permittivity_at_633_nm": {"ε1": -16, "ε2": 16}, "interband_ε2": {"0.5 eV": 142, "0.75 eV": 49, "1 eV": 26, "1.25 eV": 18, "1.5 eV": 19, "2 eV": 15, "3 eV": 7.2, "5 eV": 7.4}, "plasmonic_quality_−ε1/ε2_at_633_nm": 0.98, "colour_CIELAB": {"L*": 87, "a*": -1, "b*": 8, "C*": 8}, "sunlight_absorbed_by_an_opaque_piece_percent": 25, "daylight_through_a_10_nm_film_percent": 29, "width_of_hyperbolic_range_eV": 0.0, "absorption_of_a_small_sphere_in_water_um2_per_um3": {"400 to 700 nm": 22, "700 to 1350 nm": 3.3}, "mean_interband_ε2_from_800_to_2500_nm": 39}, "ground_state": {"method": "r²SCAN", "program": "dft", "energy_above_hull_meV_per_atom": 9, "magnetic_order": "none"}, "notes_on_the_results": {"notes": ["The free electrons' plasma energy is 5.96 eV (5.4 along a, 5.8 along b and 6.6 along c). The plasmon is given for light polarised along c, where the crystal conducts best. With the transitions between bands, the lowest plasmon lies at 10.76 eV, where that polarisation's ε₁ rises through zero and ε₂, with the free electrons' part, is 1.7.", "For light polarised along c, the ε₂ of the transitions between bands is already over 1 at 0.3 eV, the lowest energy that is looked at, so no onset is given. A clear window, in which it stays under 1 just above the plasmon, is looked for only where the plasmon lies under 5 eV.", "The absorption of a small sphere of it in water has no strong, clear peak between 0.5 and 5 eV, but rises to 69 μm² per μm³ by 5 eV. The sphere's plasmon needs ε₁ near −3.5 and a small ε₂."]}, "run_times": {"this_property": ["r²SCAN single point with independent-particle optics (16 atoms, 288 k-points, 144-point k-mesh for the optics, 211 bands, k·p interpolation between the k-points): 4.7 min on 4 vCPUs (Intel Xeon)."]}}